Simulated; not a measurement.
{"property": "capture of carriers at a defect's level", "host": "wurtzite AlN", "formula": "AlN", "space_group": "P6_3mc", "defect": "S on a site of N next to a vacancy of N", "symbol": "S_N–v_N", "level": "(+3/+2)", "series": ["Capture at the levels of S_N–v_N in wurtzite AlN", "Capture at the (+3/+2) level of S_N in wurtzite AlN, alone and with a neighbouring defect", "Capture at the (+3/+2) level of v_N in wurtzite AlN, alone and with a neighbouring defect"], "method": "Every value is calculated by DFT, and not measured, in our plane-wave PAW DFT code. Each is under its method's name: the screened hybrid HSE06; DD-r²SCAN, which is r²SCAN with a share of 1/ε∞ = 0.236 of unscreened exact exchange; the middle-range hybrid HISS; or plain r²SCAN, whose gap is too narrow. The cell has 160 sites, on r²SCAN's lattice, with one mean-value k-point and smooth cutoffs centred on 480 eV (HSE06 and HISS) and 510 eV (DD-r²SCAN and r²SCAN). Each charge's start came from a search of many sites, shapes and spins in r²SCAN and HSE06, on an earlier build. HSE06 relaxed those starts. To find two states that a downhill path joins, one charge's structure is then given the other charge and relaxed. Each method relaxed both states at those spins, and followed each along the line through the minima, with closed shells kept unpolarised. Lower electronic states were searched for at both minima's structures, and not at the other points. The points take a looser SCF tolerance than the default, which moved a test's energy by under 0.2 meV. Where the carrier leaves its orbital on the defect, the difference of the two curves is extended as a straight line. Levels have Kumagai and Oba's correction (Phys. Rev. B 89, 195205), and count from that method's own band edges. The ions beyond the cell are added, as a second vibration that a point charge displaces, to the relaxation energies, Huang–Rhys factors, light, barriers and cross-sections. Cross-sections follow Alkauskas, Yan and Van de Walle (Phys. Rev. B 90, 075202), on each method's anharmonic curves. All take HSE06's electron–phonon coupling with the bands within 26 meV of the edge, uncorrected for the cell's charge, and a point charge's Sommerfeld factor at HSE06's harmonic mean mass. That analysis is by our own code. There is no spin–orbit coupling, dispersion term, vibrational entropy or narrowing of the gap by vibrations.", "lab_check": {"result": "This kind missed most of the marks that were set before it was compared with measurements. Only its levels passed. The figures are HSE06's, mostly for Si, Ge and GaN, and no gate oxide or silicon nitride was checked.", "levels": "Passed in HSE06 and DD-r²SCAN, and missed in the other two. 55 of 57 were found, and missed by 0.13 eV on average (10% of the gap), and by up to 0.67. DD-r²SCAN's missed by 0.13, HISS's by 0.18 and r²SCAN's by 0.28. Differences within a host missed by 0.14 eV, which is 90% of their mean size, though those over 0.2 eV had the right sign in 93% of pairs. The only three in oxides (Ga₂O₃ and ZnO) were all about 0.4 eV too shallow (34 to 71% of their depth). HSE06's gaps of GaN and AlN are 8% too narrow, and the other hybrids' 5 to 16% too wide. Oxides' gaps may be further off.", "relaxation_energies": "Missed. 20 were too large by 0.17 eV on average (53% of the measured mean), as an offset and not a factor, and the other hybrids' were larger still. In GaN about 0.07 eV of that comes from how the measured ones are defined. Changes within a host were good to 28%, and those over 0.1 eV had the right sign in 96% of pairs. Ten phonon energies were 37% too low, largely as they leave out the ions beyond the cell.", "light": "Missed. All 16 energies were too low, by 0.45 eV on average (17%; DD-r²SCAN's missed by 12% and HISS's by 11%) and by up to 1.3 in ZnO, though changes over 0.2 eV within a host all had the right sign. Ten widths in GaN were within 11% on average, but their order was unreliable.", "cross_sections": "Missed badly. 30 of 44 got a value. The 16 that release under three times their relaxation energy were off by a median factor of 10, and by up to 10⁵. The other 14 were off by a median factor of about 6,000, and by up to 10¹⁰ or more, nearly all too low, as were all 7 at attractive centres.", "barriers": "Missed. The cross-sections' own had a value for only 11, which missed by 0.02 eV on average, or as much as their size. Of the 16 classical barriers on the curves, 8 were under 0.1 eV, and the rest were 0.12 to 2.3 eV. So a high barrier or a small cross-section here doesn't show that the real capture is slow."}, "known_error": "A random sample, of 69 levels of 25 defects, was repeated in HSE06 in a cell about twice as large, at one k-point. In gaps over 2 eV the levels moved by 0.3% of the gap on average, the relaxation energies by 1.5% of their mean and the barriers by 5% of theirs. In narrower gaps those were 1.3%, 7% and 27%, the last mostly in a few cases. Cross-sections typically moved under twofold, but at worst by over 10⁵ (in Ge). By the later, fuller set of those repeats, about one in nine distances between the minima, and one in seven Huang–Rhys factors, moved by 10% or more. Searching 26 crossings in all coordinates changed their barriers by about 20% of their mean, and lowered 5 by over 0.1 eV. In a small cell, VASP's HSE06 repeated 172 sums of the two relaxation energies to 0.3% of their mean in the wider gaps, and to 0.5% in the narrower. In one more it ended in another electronic state, and was 55% higher. A barrier that rests on an extended curve is rough. Searching 61 defects again, with three times the random moves, found a lower state at 7 of their 183 stable charges (4%).", "definitions": "Q is the mass-weighted distance along the straight line from the higher charge's minimum (x = 0) to the lower's (x = 1). A charge's relaxation energy is its energy at the other's structure above its own minimum. Its phonon energy is from the cell's curvature along Q about that minimum, and its Huang–Rhys factor counts the phonons in its relaxation. A barrier on the curves is the least classical energy at which the two states meet, with the carrier at its band's edge. Tunnelling or a crossing off the line can make a real activation energy far lower, and a repulsive centre's field adds to it. Marcus's is (released − λ)²/4λ, for the mean relaxation energy λ, where the two are within twofold. A capture is inverted if it releases more than the final charge's relaxation energy. Light's energies are vertical ones, between the level and that band's edge. They're given where they lie in the gap and both charges keep the carrier on the defect, and don't show that it glows. A width is at half height, for a Gaussian. It takes one vibration along the line for all those in the cell, and so is narrower than they would give wherever soft and stiff ones both take part. A cross-section is for direct capture by many phonons alone, into one final structure, and is the coefficient over √(3kT/m), with the density-of-states mass. It leaves out capture through excited or hydrogen-like states, other vibrations, Auger capture and light, so a real one can be far larger. The carrier is taken to be in its band, though many oxides trap holes by themselves. A host's atom between the sites, with an empty site beside it, has sometimes just swung aside by about 1 Å, with its bonds whole. A small v is a vacancy.", "notes_with_values_in_HSE06_unless_they_name_another_method": ["Some of these results are doubtful; see the notes after them."], "band_gap_eV": {"HSE06": 5.59, "DD-r²SCAN": 6.65, "HISS": 6.62, "r²SCAN": 4.91}, "level_above_valence_band_eV": {"HSE06": 0.44, "DD-r²SCAN": 1.03, "HISS": 0.97, "r²SCAN": -0.06}, "distance_between_the_minima_u½Å": {"HSE06": 2.68, "DD-r²SCAN": 2.72, "HISS": 2.72, "r²SCAN": 2.58}, "longest_move_of_an_atom_Å": {"HSE06": 0.39, "DD-r²SCAN": 0.4, "HISS": 0.4, "r²SCAN": 0.37}, "part_of_each_relaxation_energy_from_ions_beyond_the_cell_eV": 0.2, "states": [{"charge": 3, "net_spin_μB": 1, "structure_in_HSE06": "One S lies on a 4-fold site of N, with 4 Al at 2.21 to 2.28 Å. A 4-fold site of N is empty, 2.87 Å from the S.", "relaxation_energy_eV": {"HSE06": 1.04, "DD-r²SCAN": 1.11, "HISS": 1.18, "r²SCAN": 0.96}, "phonon_energy_meV": {"HSE06": 31, "DD-r²SCAN": 31, "HISS": 32, "r²SCAN": 30}, "Huang_Rhys_factor": {"HSE06": 29.0, "DD-r²SCAN": 31.0, "HISS": 32.0, "r²SCAN": 27.0}}, {"charge": 2, "net_spin_μB": 0, "structure_in_HSE06": "One S lies on a 4-fold site of N, with 4 Al at 2.21 to 2.27 Å. A 4-fold site of N is empty, 2.95 Å from the S.", "relaxation_energy_eV": {"HSE06": 1.22, "DD-r²SCAN": 1.26, "HISS": 1.3, "r²SCAN": 1.17}, "phonon_energy_meV": {"HSE06": 39, "DD-r²SCAN": 40, "HISS": 40, "r²SCAN": 39}, "Huang_Rhys_factor": {"HSE06": 28.0, "DD-r²SCAN": 29.0, "HISS": 29.0, "r²SCAN": 26.0}}], "electron_capture": {"reaction": "S_N–v_N(+3) + e⁻ → S_N–v_N(+2)", "centre": "attractive", "energy_released_eV": {"HSE06": 5.15, "DD-r²SCAN": 5.62, "HISS": 5.65, "r²SCAN": 4.97}, "barrier_on_the_curves_eV": {"HSE06": "over 2.5", "DD-r²SCAN": "over 2.5", "HISS": "over 2.5", "r²SCAN": "over 2.5"}, "Marcus's_barrier_eV": {"HSE06": "over 2.5", "DD-r²SCAN": "over 2.5", "HISS": "over 2.5", "r²SCAN": "over 2.5"}, "emitted_light_eV": {"HSE06": 3.93, "DD-r²SCAN": 4.35, "HISS": 4.35, "r²SCAN": 3.8}, "its_width_at_0_K_eV": {"HSE06": 0.55, "DD-r²SCAN": 0.55, "HISS": 0.56, "r²SCAN": 0.55}, "doubts_on_the_cross_section": "In HSE06 the capture releases over three times its relaxation energy, where one vibration gives far too little, and other routes usually take over. An attractive centre often captures much faster through its hydrogen-like states.", "direct_multiphonon_cross_section_at_300_K_cm²": {"HSE06": "under 1e-24", "DD-r²SCAN": "under 1e-24", "HISS": "under 1e-24", "r²SCAN": "under 1e-24"}, "in_HSE06": {"coupling_eV_per_u½Å": 0.087, "coupling_taken_at": "S_N–v_N(+2)", "Sommerfeld_factor_at_300_K": 33.0}}, "hole_capture": {"reaction": "S_N–v_N(+2) + h⁺ → S_N–v_N(+3)", "centre": "repulsive", "energy_released_eV": {"HSE06": 0.44, "DD-r²SCAN": 1.03, "HISS": 0.97, "r²SCAN": -0.06}, "barrier_on_the_curves_eV": {"DD-r²SCAN": 0.0, "HISS": 0.01}, "Marcus's_barrier_eV": {"HSE06": 0.1, "DD-r²SCAN": 0.01, "HISS": 0.01, "r²SCAN": 0.3}, "absorbed_light_that_frees_the_carrier_eV": {"HSE06": 1.67, "DD-r²SCAN": 2.3, "HISS": 2.27, "r²SCAN": 1.11}, "doubts_on_the_cross_section": "A point charge overstates the repulsion of so heavy or weakly screened a carrier.", "direct_multiphonon_cross_section_at_300_K_cm²": {"HSE06": 1.2e-22, "DD-r²SCAN": 4.3e-21, "HISS": 3e-21, "r²SCAN": "under 1e-24"}, "its_range_among_the_hybrids_in_decades": 1.6, "in_HSE06": {"coupling_eV_per_u½Å": 0.0074, "coupling_taken_at": "S_N–v_N(+3)", "Sommerfeld_factor_at_300_K": 4.3e-06, "coefficient_at_300_K_cm³_per_s": 1.1e-15, "cross_section_cm²": {"150 K": "under 1e-24", "450 K": 1.3e-21}, "its_activation_energy_near_300_K_eV": 0.17}}, "agreement_between_methods": {"the_level_lies": {"in the gap's lower half": "HSE06, DD-r²SCAN and HISS", "outside the gap": "r²SCAN"}, "the_lower_barrier_on_the_curves_is": {"the hole's": "HSE06, DD-r²SCAN, HISS and r²SCAN"}, "the_electron's_capture_is": {"inverted": "HSE06, DD-r²SCAN, HISS and r²SCAN"}, "the_hole's_capture_is": {"not inverted": "HSE06, DD-r²SCAN, HISS and r²SCAN"}, "range_of_λ_among_the_hybrids_as_percent_of_its_mean": 9}, "atoms_in_HSE06": {"orbital_that_takes_the_carrier": "By Löwdin's projections at x = 0.5 and one k-point, which can make like atoms differ, it has 21% on Al1 (mostly p), 14% on Al2 (mostly p), 14% on Al3 (mostly p) and 9% on Al7 (mostly p), and 4% on the half of the atoms that is furthest from the defect.", "bonds_and_near_distances_that_change_most_Å_from_+3_to_+2": ["Al7–N5 2.385 → 2.887", "Al3–Al7 3.699 → 3.244", "Al2–Al7 3.694 → 3.243", "Al1–Al7 3.132 → 2.807", "Al9–N5 2.012 → 1.926", "N1–Al8 2.043 → 1.976", "Al3–N4 1.842 → 1.876", "Al2–N3 1.842 → 1.876", "N2–Al1 1.817 → 1.849"], "shortest_distances_between_a_vacancy's_neighbours_Å": ["Al–Al 3.13 → 2.81 (3.07 in the perfect crystal)", "Al–Al 3.46 → 3.20 (3.11 in the perfect crystal)", "Al–Al 3.47 → 3.21 (3.11 in the perfect crystal)", "Al–Al 3.49 → 3.24 (3.11 in the perfect crystal)", "Al–Al 3.69 → 3.24 (3.07 in the perfect crystal)", "Al–Al 3.70 → 3.24 (3.07 in the perfect crystal)"], "columns": "atom | place at x = 0, in Å from the defect's middle | move to x = 1, in Å | moments at x = 0 and 1, in μB | Bader charges likewise", "nearest_atoms": ["S1 | 0.00 -0.86 1.15 | 0.00 -0.03 0.06 | 0.05 0.00 | -1.72 -1.73", "Al1 | 0.00 -1.04 -1.13 | 0.00 0.13 0.07 | 0.21 0.00 | 2.01 1.45", "Al2 | 1.74 1.88 -0.49 | -0.12 -0.07 -0.06 | 0.15 0.00 | 2.29 2.24", "Al3 | -1.75 1.89 -0.49 | 0.12 -0.08 -0.06 | 0.14 0.00 | 2.30 2.24", "Al4 | 0.00 1.16 2.04 | 0.00 -0.01 0.00 | 0.01 0.00 | 2.47 2.46", "Al5 | 1.77 -1.95 2.01 | 0.01 -0.01 0.01 | 0.01 0.00 | 2.46 2.46", "Al6 | -1.77 -1.95 2.01 | -0.01 -0.01 0.01 | 0.01 0.00 | 2.46 2.46", "Al7 | 0.00 0.89 -3.59 | 0.00 0.01 0.39 | 0.08 0.00 | 2.43 2.31", "N1 | 0.00 -0.95 -3.53 | 0.00 0.02 -0.04 | 0.04 0.00 | -2.52 -2.51", "N2 | 1.62 -1.86 -1.25 | -0.03 0.03 0.02 | 0.01 0.00 | -2.47 -2.47", "N3 | 1.58 1.82 1.34 | -0.01 -0.01 -0.02 | 0.02 0.00 | -2.48 -2.48", "N4 | -1.58 1.82 1.34 | 0.01 -0.01 -0.02 | 0.02 0.00 | -2.48 -2.48", "Al8 | 0.00 -1.00 -5.57 | 0.00 0.06 0.02 | 0.01 0.00 | 2.48 2.48", "N5 | 0.00 0.86 -5.98 | 0.00 0.01 -0.12 | 0.00 0.00 | -2.50 -2.48", "Al9 | 0.00 0.86 -7.99 | 0.00 0.00 -0.03 | 0.00 0.00 | 2.48 2.48"]}, "curves_in_HSE06": {"columns": "x | Q in u½Å | the cell's energy in eV above its own minimum, of S_N–v_N(+3) | of S_N–v_N(+2). Brackets mark a point that the curve leaves out, as one charge's electrons are changing their state there or before it, and a dash one that wasn't obtained.", "points": ["-1.44 | -3.86 | 2.707 | 5.921", "-1.16 | -3.11 | 1.487 | 4.353", "-0.83 | -2.23 | 0.656 | 3.061", "-0.42 | -1.13 | 0.148 | 1.904", "0.00 | 0.00 | 0.000 | 1.023", "0.25 | 0.67 | 0.050 | 0.610", "0.50 | 1.34 | 0.201 | 0.289", "0.75 | 2.01 | 0.462 | 0.077", "1.00 | 2.68 | 0.843 | 0.000", "1.34 | 3.60 | (1.550) | 0.167", "1.64 | 4.41 | (2.041) | 0.623", "1.94 | 5.21 | – | 1.420", "2.24 | 6.02 | – | 2.620"]}, "host_crystal": {"primitive_cell_Å": ["3.1071 0.0000 0.0000", "-1.5536 2.6908 0.0000", "0.0000 0.0000 4.9789"], "supercell_matrix": [[-4, 0, 0], [1, -2, 2], [2, 5, 0]], "nearest_image_Å": 12.4, "means_over_directions_in_r²SCAN": {"optical_permittivity": 4.24, "static_permittivity": 8.23, "mean_longitudinal_optical_phonon_meV": 113}, "masses_of_one_band_and_valley_in_HSE06": {"electron": {"density_of_states": 0.3, "harmonic_mean": 0.3}, "hole": {"density_of_states": 1.6, "harmonic_mean": 0.64}}}, "notes_on_the_results": {"notes_with_values_in_HSE06_unless_they_name_another_method": ["In the search for starts this pair at +3 and +2 lay above its separated parts at every Fermi level, so there it isn't bound, and would last only while they can't move.", "In r²SCAN the level lies outside the gap, so one of the two charges would give up its carrier to a band."]}, "run_times": ["HSE06 relaxation and search for lower electronic states in our DFT code, 3 runs (159 atoms): 15 to 25 s each on one H100.", "HSE06 in our DFT code: both charges' relaxations, the points of both curves, and the searches for lower electronic states (159 atoms): 108 s on one H100.", "HSE06 relaxation of the perfect supercell, and band edges in the primitive cell, in our DFT code (160 atoms): 16 s on one H200.", "HSE06 electron–phonon couplings with the band edges in our DFT code (159 atoms): 78 s on one H100.", "DD-r²SCAN in our DFT code: both charges' relaxations, the points of both curves, and the searches for lower electronic states (159 atoms): 124 s on one H100.", "DD-r²SCAN relaxation of the perfect supercell, and band edges in the primitive cell, in our DFT code (160 atoms): 17 s on one H200.", "HISS in our DFT code: both charges' relaxations, the points of both curves, and the searches for lower electronic states (159 atoms): 209 s on one H100.", "HISS relaxation of the perfect supercell, and band edges in the primitive cell, in our DFT code (160 atoms): 34 s on one H200.", "r²SCAN in our DFT code: both charges' relaxations, the points of both curves, and the searches for lower electronic states (159 atoms): 453 s on 32 vCPUs (AMD EPYC 9755).", "r²SCAN relaxation of the perfect supercell, and band edges in the primitive cell, in our DFT code (160 atoms): 12 s on one H200."]}